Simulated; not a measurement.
{"formula": "Nb10Ga3Sn3", "space_group": "Fmm2", "property": "optical response and colour of a metal", "method": {"name": "r²SCAN", "program": "dft", "known_error": "In our tests on 21 metals, its reflectance near 633 nm missed the measured one by 4 percentage points in the median, but by 19 to 28 in copper, TiN and AuAl₂, and in an earlier test by 38 in VN."}, "notes": ["The spectrum is that of independent particles, without local fields or spin–orbit coupling. The free electrons' damping isn't calculated, but taken as 0.1 eV. The transitions between bands are smeared by 0.1 eV, and their lifetimes, which would smooth peaks and dips, are left out.", "A reflectance is a flat surface's at normal incidence, and the colour is that of its mirror reflection in daylight. They and ε are means over polarisations. The film is free-standing and has that mean ε, and the sunlight is AM1.5G. The sphere is far smaller than the wavelength, and a value for a range is a mean over photon energy.", "The lowest plasmon is taken as the first energy at which ε₁ rises through zero with an ε₂ under 2, or under 5 if that zero is sharp. The strongest peak of energy loss can lie far higher. Over 8 eV ε₁ often grazes zero, so the plasmon can be many eV wide, and another zero could have counted. Its energy hasn't been tested against measurement."], "values": {"unscreened_plasma_energy_of_free_electrons_eV": 2.87, "least_unscreened_plasma_energy_over_polarisations_eV": 2.3, "polarisation_of_plasmon_and_onset": "along a", "lowest_plasmon_eV": 19.08, "interband_onset_eV": null, "reflectance_percent": {"450 nm": 51, "550 nm": 53, "633 nm": 54, "650 nm": 54}, "permittivity_at_633_nm": {"ε1": 3.2, "ε2": 23}, "interband_ε2": {"0.5 eV": 69, "0.75 eV": 46, "1 eV": 35, "1.25 eV": 30, "1.5 eV": 28, "2 eV": 22, "3 eV": 16, "5 eV": 8.1}, "colour_CIELAB": {"L*": 78, "a*": 0, "b*": 2, "C*": 2}, "sunlight_absorbed_by_an_opaque_piece_percent": 43, "daylight_through_a_10_nm_film_percent": 21, "width_of_hyperbolic_range_eV": 0.0, "absorption_of_a_small_sphere_in_water_um2_per_um3": {"400 to 700 nm": 13, "700 to 1350 nm": 4.6}, "mean_interband_ε2_from_800_to_2500_nm": 39}, "structure": {"cell": {"a": 5.128, "b": 15.018, "c": 14.945}, "sites": [["Nb", "8c", 0, 0.1032, 0], ["Nb", "8c", 0, 0.1046, 0.3595], ["Nb", "8c", 0, 0.1709, 0.5718], ["Nb", "8c", 0, 0.1774, 0.785], ["Nb", "8d", 0.2471, 0, 0.6718], ["Ga", "4a", 0, 0, 0.5093], ["Ga", "8b", 0.25, 0.25, 0.43], ["Sn", "4a", 0, 0, 0.8432], ["Sn", "8c", 0, 0.169, 0.1781]], "relaxed_in": "r²SCAN", "starting_structure": "a guess, made by putting other elements into another crystal's structure, and relaxing or resizing it with learned potentials"}, "ground_state": {"method": "r²SCAN", "program": "dft", "energy_above_hull_meV_per_atom": 7, "magnetic_order": "none"}, "notes_on_the_results": {"notes": ["The free electrons' plasma energy is 2.87 eV (3.7 along a, 2.3 along b and 2.4 along c). The plasmon is given for light polarised along a, where the crystal conducts best. That polarisation's ε₁ first rises through zero at 2.01 eV, but with an ε₂ of 20 that is too damped to count as a plasmon. The lowest zero that is sharp, or has little loss, is the plasmon at 19.08 eV.", "For light polarised along a, the ε₂ of the transitions between bands is already over 1 at 0.3 eV, the lowest energy that is looked at, so no onset is given. A clear window, in which it stays under 1 just above the plasmon, is looked for only where the plasmon lies under 5 eV.", "At 633 nm, by axis, ε is −0.68 + 21i along a, 5.1 + 24i along b and 5.0 + 23i along c. Depending on the polarisation, it reflects 55% along a, 54% along b and 53% along c, a contrast of 2 points.", "The absorption of a small sphere of it in water has no strong, clear peak between 0.5 and 5 eV, but rises to 62 μm² per μm³ by 5 eV. The sphere's plasmon needs ε₁ near −3.5 and a small ε₂.", "From 0.71 eV to 2.01 eV, ε₁ is negative for one polarisation and positive for another, and that is the widest of several such stretches. But to count as hyperbolic it has to be larger in size than ε₂ in both, and no such range is 0.05 eV wide. Within that stretch it comes nearest at 1.08 eV, where ε is −5.7 + 38i along a, 3.7 + 31i along b and 4.8 + 31i along c."]}, "run_times": {"this_property": ["r²SCAN single point with independent-particle optics (16 atoms, 192 k-points, 242 bands, k·p interpolation between the k-points): 6.7 min on 4 vCPUs (Intel Xeon)."]}}